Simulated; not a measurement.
{"property": "binding energies and charge levels of a defect pair", "host": "monoclinic ZrO₂", "formula": "ZrO2", "space_group": "P2_1/c", "defect": "Ca on a site of Zr next to an interstitial F", "symbol": "Ca_Zr–F_i", "method": "The defects' values and the gaps are calculated by DFT, and not measured. The main ones are the hybrid HSE06's, with PBE0's and r²SCAN's beside them where those were obtained. The program is the DFT code, a plane-wave PAW code, at 420 eV, with one mean-value k-point in each supercell. In every functional the cell is held at r²SCAN's lattice, and the host's sites and the distances between them are r²SCAN's. At each charge r²SCAN relaxed many starts in the small cell (sites, bonds made or broken, spins and random moves), and the best of those in the main cell. HSE06 then relaxed the best few at the charges that might be stable, with further starts where a carrier might settle on one atom. PBE0, whose gap is wider, relaxed HSE06's lowest states again. Charged cells have Kumagai and Oba's correction (Phys. Rev. B 89, 195205), by our own code, with the static permittivity. Band edges are the perfect crystal's in the same functional, a hybrid's from a coarse mesh plus r²SCAN's change to a fine one, and they aren't shifted to the measured gap. As a check of the size, r²SCAN's lowest structures were relaxed again in the large cell. There is no spin–orbit coupling, dispersion term or vibrational energy. Each run's spin is collinear and fixed. Open shells with no net spin were tried only on dangling bonds in a covalent crystal, or where some moments had turned over by themselves. Holes on separate anions were mostly tried only with parallel spins, so their net spin is undecided.", "known_error": "Against 60 measured levels of pairs, most of them in Si and none a deep one in an oxide, this method's HSE06 missed by 0.09 eV on average and by at most 0.42, so close levels or spins may be in the wrong order, and 14 of the 60 came out metastable or at or beyond a band's edge. Against 18 measured binding energies HSE06 missed by 0.21 eV on average and by at most 0.74, nearly always binding too strongly. Other functionals' values weren't checked against measurements. Levels in wide-gap oxides and nitrides are probably less sure, since they move with the share of exact exchange. The large cell moved about 95% of r²SCAN's levels and bindings by 0.09 eV or less, though it tends to move a layered host's further. Searching 61 defects again, with three times the random moves, found a lower state in HSE06 for 5 of them, by 0.2 to 0.5 eV, and at 7 of 183 stable charges.", "definitions": "The two parts are nearest neighbours of their kinds of site, and an interstitial lies beside its partner or on an atom beside it. A binding energy is the separate parts' energy less the pair's, so it's positive where they attract. At a fixed charge the parts share it in the cheapest way that their counted states allow, which may leave a hole (h⁺) or an electron (e⁻) to the crystal. At a given Fermi level each has its own stable charge, and electrons come and go at that level. A neutral defect is the lowest of its neutral state and its charged ones with their carriers given to the crystal, at the band's edge or self-trapped. Each charge has the lowest sites, shape and spin that were found for it, so a level may join states on unlike sites. Levels are thermodynamic. Stable charges, structures and unlabelled values are HSE06's. A level at or just beyond an edge is of a localised state, and may lie inside the real gap, above all where HSE06's is too narrow. Another functional's values are for the same charges, from its own valence band, and may lie outside its own gap. They're left out where no such state was obtained in it, or its lowest isn't counted. A state isn't counted if a carrier has over 30% of its weight spread on the far half of the atoms, so shallow, hydrogen-like levels are missing, and such a donor or acceptor shows as charged across the gap. Nor is one in which the host breaks down at an extreme charge, by joining its anions with more holes than the parts bring or by further atoms leaving their sites, though most that have a milder charge's shape do count, as do most pairs with v_O at +2. Such states weren't searched in full. A state's energy is its cell's less the perfect cell's, with its electrons exchanged at the valence band's top and no reservoir for its atoms. Its nearest atoms are in Å from its middle. An atom's moment is the spin in its share of the cell, which can be a neighbour's dangling bond's. A small v is a vacancy.", "notes_with_values_in_HSE06_unless_they_name_another_method": ["Some of these results are doubtful; see the notes after them."], "band_gap_eV": {"HSE06": 5.21, "PBE0": 5.97, "r2SCAN": 4.16}, "binding_energies": {"at_fixed_charge": [{"reaction": "Ca_Zr(0) + F_i(-1) → Ca_Zr–F_i(-1)", "binding_eV": {"HSE06": 1.8, "PBE0": 1.8, "r2SCAN": 1.69, "r2SCAN_in_the_large_cell": 1.68}}, {"reaction": "Ca_Zr(-2) + F_i(-1) → Ca_Zr–F_i(-3)", "binding_eV": {"HSE06": 0.12, "PBE0": 0.12, "r2SCAN": 0.12, "r2SCAN_in_the_large_cell": 0.13}}], "by_fermi_level_in_HSE06": [{"fermi_level": "the host's own trapped hole's", "reaction": "Ca_Zr(0) + F_i(+1) + 2 e⁻ → Ca_Zr–F_i(-1)", "binding_eV": {"HSE06": 0.33}}, {"fermi_level": "mid-gap", "reaction": "Ca_Zr(-2) + F_i(-1) → Ca_Zr–F_i(-3)", "binding_eV": {"HSE06": 0.12}}, {"fermi_level": "the conduction band's bottom", "reaction": "Ca_Zr(-2) + F_i(-1) → Ca_Zr–F_i(-3)", "binding_eV": {"HSE06": 0.12}}], "between_neutral_defects_in_HSE06": {"doubt": "Undecided, since in HSE06 it would move by +1.4 eV with the rearranged states that aren't counted.", "binding_eV": {"HSE06": 0.68}, "with_their_carriers_in_the_crystal": ["Ca_Zr–F_i(-1)"]}}, "stable_charges_in_HSE06": [-1, -3], "charge_transition_levels": [{"transition": "(-1/-3)", "above_valence_band_eV": {"HSE06": 2.1, "PBE0": 2.48, "r2SCAN": 1.27, "r2SCAN_in_the_large_cell": 1.28}, "below_conduction_band_in_HSE06_eV": 3.11}], "levels_of_metastable_charges_between": [{"transition": "(-1/-2)", "above_valence_band_eV": {"HSE06": 2.36, "r2SCAN": 1.39}, "below_conduction_band_in_HSE06_eV": 2.85}, {"transition": "(-2/-3)", "above_valence_band_eV": {"HSE06": 1.83, "r2SCAN": 1.16}, "below_conduction_band_in_HSE06_eV": 3.37}], "parts_alone": {"Ca_Zr": {"stable_charges_in_HSE06": [0, -2], "charge_transition_levels": [{"transition": "(0/-2)", "above_valence_band_eV": {"HSE06": 1.26, "PBE0": 1.64, "r2SCAN": 0.49, "r2SCAN_in_the_large_cell": 0.5}, "below_conduction_band_in_HSE06_eV": 3.95}], "levels_of_metastable_charges_between": [{"transition": "(0/-1)", "above_valence_band_eV": {"HSE06": 1.67, "PBE0": 2.05, "r2SCAN": 0.75, "r2SCAN_in_the_large_cell": 0.77}, "below_conduction_band_in_HSE06_eV": 3.54}, {"transition": "(-1/-2)", "above_valence_band_eV": {"HSE06": 0.85, "PBE0": 1.23, "r2SCAN": 0.23, "r2SCAN_in_the_large_cell": 0.24}, "below_conduction_band_in_HSE06_eV": 4.36}]}, "F_i": {"stable_charges_in_HSE06": [1, 0, -1], "charge_transition_levels": [{"transition": "(+1/0)", "above_valence_band_eV": {"HSE06": 0.52, "PBE0": 0.9, "r2SCAN": -0.06, "r2SCAN_in_the_large_cell": -0.05}, "below_conduction_band_in_HSE06_eV": 4.69}, {"transition": "(0/-1)", "above_valence_band_eV": {"HSE06": 1.3, "PBE0": 1.68, "r2SCAN": 0.65, "r2SCAN_in_the_large_cell": 0.66}, "below_conduction_band_in_HSE06_eV": 3.91}]}}, "states": [{"method": "HSE06", "charge": -1, "stable_for_fermi_levels_eV": [0.0, 2.1], "net_spin_μB": 0, "structure": "One O lies between the sites, with 1 O at 1.44 Å, 1 Zr at 2.24 Å and 1 Ca at 2.26 Å. One F lies 0.72 Å from a 3-fold site of O, with 2 Zr at 2.10 to 2.27 Å, 1 Ca at 2.30 Å and 4 O at 2.44 to 2.59 Å. One Ca lies on a 7-fold site of Zr, with 7 O at 2.26 to 2.39 Å and 1 F at 2.30 Å.", "energy_eV": {"HSE06": 1569.357}, "of_which_Kumagai_Oba_correction_eV": 0.081, "nearest_atoms": ["O 0.76 0.60 -1.01", "F 0.40 -1.08 0.83", "Ca -1.16 0.48 0.18", "O 0.36 1.95 -0.75", "Zr 1.83 -2.10 -0.31", "Zr 2.08 0.23 -2.79", "O -1.90 -1.04 -1.33", "Zr 1.35 0.18 2.47", "O -0.25 1.33 2.11", "O -2.78 1.78 1.25", "O -2.36 -1.07 1.47", "O -2.25 1.72 -1.56", "O 1.07 -1.47 -2.18", "O 0.10 -1.26 3.25", "O 2.84 -0.94 1.38", "O 0.55 1.47 -3.36", "O 3.00 1.73 -1.50", "O 0.09 -3.21 -0.61", "O 3.35 -0.89 -1.20", "O 2.48 1.75 1.16"], "next_state_found": {"method": "HSE06", "higher_by_eV": {"HSE06": 1.38}, "net_spin_μB": 2, "structure": "One O lies between the sites, with 5 O at 2.11 to 2.72 Å, 2 Zr at 2.18 to 2.24 Å, 1 F at 2.41 Å and 1 Ca at 2.52 Å. One F lies 0.93 Å from a 3-fold site of O, with 2 Zr at 2.12 to 2.29 Å, 1 Ca at 2.34 Å and 5 O at 2.36 to 2.74 Å. One Ca lies on a 7-fold site of Zr, with 7 O at 2.25 to 2.52 Å and 1 F at 2.34 Å. Its largest moments, in μB, are 0.81 on O, 0.80 on O and 0.30 on O."}}, {"method": "HSE06", "charge": -2, "stable_for_fermi_levels_eV": null, "net_spin_μB": 1, "structure": "One O lies between the sites, with 3 O at 2.05 to 2.64 Å, 2 Zr at 2.14 to 2.15 Å, 1 F at 2.38 Å and 1 Ca at 2.46 Å. One F lies 0.90 Å from a 3-fold site of O, with 2 Zr at 2.14 to 2.24 Å, 1 Ca at 2.35 Å and 5 O at 2.35 to 2.76 Å. One Ca lies on a 7-fold site of Zr, with 7 O at 2.23 to 2.46 Å and 1 F at 2.35 Å. Its largest moments, in μB, are 0.65 on O and 0.35 on O.", "energy_eV": {"HSE06": 1571.716}, "of_which_Kumagai_Oba_correction_eV": 0.314}, {"method": "HSE06", "charge": -3, "stable_for_fermi_levels_eV": [2.1, 5.21], "net_spin_μB": 0, "structure": "One F lies between the sites, with 2 Zr at 2.21 to 2.23 Å, 7 O at 2.36 to 2.75 Å and 1 Ca at 2.49 Å. One Ca lies on a 7-fold site of Zr, with 7 O at 2.25 to 2.49 Å and 1 F at 2.49 Å. Those two atoms are 2.49 Å apart.", "energy_eV": {"HSE06": 1573.549}, "of_which_Kumagai_Oba_correction_eV": 0.696, "nearest_atoms": ["F 1.15 -0.16 -0.46", "Ca -1.15 0.16 0.46", "Zr 2.02 -0.19 -2.49", "Zr 1.56 -2.29 0.05", "O -0.14 2.05 -0.24", "O -1.99 -1.35 -1.04", "O -0.40 0.99 2.46", "O 0.28 -1.48 1.32", "O 0.97 -1.91 -2.03", "O 2.84 1.38 -1.20", "O -2.91 1.44 1.55", "O -2.51 -1.39 1.76", "O 3.30 -1.26 -0.94", "O -2.48 1.37 -1.26", "O 2.33 1.41 1.46", "O 0.33 0.93 -2.85", "Zr 3.86 0.27 0.47", "O 2.82 -1.24 1.70"], "next_state_found": {"method": "HSE06", "higher_by_eV": {"HSE06": 0.24}, "net_spin_μB": 0, "structure": "One F lies between the sites, with 3 Zr at 2.16 to 2.51 Å and 6 O at 2.29 to 2.63 Å. One Ca lies on a 7-fold site of Zr, with 7 O at 2.23 to 2.43 Å. Those two atoms are 2.90 Å apart."}}], "search": {"charges_tried": [-5, -4, -3, -2, -1, 0, 1], "r2SCAN_relaxations_in_the_small_cell": 435, "r2SCAN_relaxations_in_the_main_cell": 38, "HSE06_relaxations": 31}, "host_crystal": {"lattice": "relaxed in r²SCAN", "primitive_cell_Å": ["5.1540 0.0000 -0.0098", "0.0000 5.2256 0.0000", "-0.8618 0.0000 5.2606"], "atoms_Å": ["Zr 0.9036 0.2201 1.5249", "Zr 3.3885 5.0055 3.7259", "Zr 3.8195 2.8328 1.0956", "Zr 0.4727 2.3927 4.1552", "O -0.1904 3.8812 2.7459", "O 4.4826 1.3444 2.5049", "O 4.0516 1.2684 5.1352", "O 0.2405 3.9572 0.1156", "O 1.6574 0.8734 3.4432", "O 2.6348 4.3522 1.8076", "O 2.2039 3.4861 4.4379", "O 2.0883 1.7394 0.8129"], "static_permittivity_in_r2SCAN_xx_yy_zz": [22.5, 21.0, 16.8], "supercells": {"small": {"atoms": 72, "nearest_image_Å": 9.6}, "main": {"atoms": 144, "nearest_image_Å": 12.5, "matrix": [[-1, -2, -1], [1, -2, 1], [-2, 1, 1]], "k_point": [0.23, -0.23, 0.208]}, "large": {"atoms": 288, "nearest_image_Å": 16}}}, "notes_on_the_results": {"notes_with_values_in_HSE06_unless_they_name_another_method": ["Ca_Zr–F_i(-1) is metastable: in r²SCAN the same atoms are 0.63 eV lower as another defect, which isn't counted and wasn't itself searched. There: One Ca lies on a 7-fold site of Zr, with 7 O at 2.20 to 2.44 Å and 1 F at 2.27 Å. One F lies on a 3-fold site of O, with 2 Zr at 2.12 to 2.19 Å, 1 Ca at 2.27 Å and 4 O at 2.48 to 2.68 Å. One O lies 0.80 Å from a 3-fold site of O, with 1 O at 1.47 Å, 2 Zr at 2.18 to 2.26 Å and 1 Ca at 2.44 Å.", "Ca_Zr–F_i(-1) has more of the host's atoms off their sites than at -3, so its further carriers may be held by the rearranged host as much as by the defect.", "In HSE06, for Fermi levels from 0.00 to 1.60 eV, the atoms of Ca_Zr–F_i are lowest at the charge 0, by up to 1.60 eV, with an atom on or near another's site. That is taken as another defect and isn't counted, so the charges that are given as stable there are only metastable. There: One O lies between the sites, with 1 O at 1.32 Å, 1 Ca at 2.28 Å and 2 Zr at 2.52 to 2.83 Å. One F lies 0.41 Å from a 3-fold site of O, with 2 Zr at 2.11 to 2.23 Å, 1 Ca at 2.27 Å and 5 O at 2.38 to 2.71 Å. One Ca lies on a 7-fold site of Zr, with 7 O at 2.25 to 2.38 Å and 1 F at 2.27 Å. Its largest moments, in μB, are 0.61 on O and 0.26 on O.", "In r²SCAN, at some Fermi levels, the atoms of Ca_Zr–F_i are lower as another defect of charge +1, which isn't counted. There: One O lies between the sites, with 2 O at 1.42 to 1.49 Å and 2 Zr at 2.27 to 2.73 Å. One F lies on a 3-fold site of O, with 2 Zr at 2.12 to 2.24 Å, 1 Ca at 2.23 Å and 4 O at 2.42 to 2.71 Å. One Ca lies on a 7-fold site of Zr, with 6 O at 2.21 to 2.47 Å and 1 F at 2.23 Å.", "Ca_Zr(0) has more of the host's atoms off their sites than at -2, so its further carriers may be held by the rearranged host as much as by the defect.", "Ca_Zr(+1) has a state in which atoms of the host have joined or left their sites to take the further holes, which isn't counted. It would lie under the less positive charges for a Fermi level below 0.85 eV.", "Ca_Zr(+2) has a state in which atoms of the host have joined or left their sites to take the further holes, which isn't counted. It would lie under the less positive charges for a Fermi level below 0.83 eV.", "F_i(+1) is metastable: in r²SCAN the same atoms are 1.61 eV lower as another defect, which isn't counted and wasn't itself searched. There: One F lies on a 3-fold site of O, with 3 Zr at 2.17 to 2.27 Å and 5 O at 2.39 to 2.73 Å. One O lies 0.77 Å from a 3-fold site of O, with 1 O at 1.47 Å and 3 Zr at 2.17 to 2.36 Å. Those two atoms are 2.39 Å apart.", "F_i(+1) is metastable: in HSE06 the same atoms are 0.39 eV lower as another defect, which isn't counted and wasn't itself searched. There: One O lies between the sites, with 3 O at 2.06 to 2.31 Å, 3 Zr at 2.28 to 2.73 Å and 1 F at 2.39 Å. One F lies on a 3-fold site of O, with 3 Zr at 2.18 to 2.28 Å and 5 O at 2.39 to 2.70 Å. Those two atoms are 2.39 Å apart. Its largest moments, in μB, are 1.18 on O, 0.43 on O, 0.29 on O and 0.10 on O.", "F_i(0) has more of the host's atoms off their sites than at -1, so its further carriers may be held by the rearranged host as much as by the defect.", "In r²SCAN, at some Fermi levels, the atoms of F_i are lower as another defect of charge +1, which isn't counted. There: One F lies on a 3-fold site of O, with 3 Zr at 2.17 to 2.27 Å and 5 O at 2.39 to 2.73 Å. One O lies 0.77 Å from a 3-fold site of O, with 1 O at 1.47 Å and 3 Zr at 2.17 to 2.36 Å. Those two atoms are 2.39 Å apart.", "In HSE06 the host traps a hole by itself, 0.17 eV from the band's edge, so a further one that a defect holds no more than 0.05 eV deeper isn't counted."]}, "run_times": ["search of many r²SCAN relaxations, four at a time, in the small cell, 11 runs (72 to 73 atoms): 751 to 2,037 s each on 16 vCPUs (AMD EPYC).", "r²SCAN relaxation, in the main cell, 39 runs: 39 to 283 s each on 8 vCPUs (AMD EPYC).", "HSE06 band edges, in the primitive cell (12 atoms): 15 s on 32 vCPUs (AMD EPYC).", "r²SCAN band edges, in the primitive cell, 2 runs (12 atoms): 4 to 33 s each on 32 vCPUs (AMD EPYC).", "HSE06 relaxation, in the main cell, 32 runs: 7 to 28 s each on one H100.", "r²SCAN relaxation, in the large cell, 3 runs: 4 to 6 s each on one H100.", "PBE0 relaxation, in the main cell, 3 runs: 5 to 7 s each on one H100.", "PBE0 band edges, in the primitive cell (12 atoms): 13 s on 32 vCPUs (AMD EPYC)."]}